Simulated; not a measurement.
{"formula": "Sc5Au2", "space_group": "Ibam", "property": "Mössbauer parameters", "of": {"nucleus": "197Au"}, "method": {"name": "r²SCAN", "program": "dft", "known_error": "Those of linear gold(I) were 11 to 38% too small, and those of square-planar gold(III) up to 1.9 mm/s off, most of all where the measured one is near zero. These runs use the DFT code's usual PAW data, as the ground state did."}, "notes": ["The hyperfine field rests on the calculated magnetic order, leaves out its orbital and dipolar parts, which can be as large, and isn't given as a value. It has hardly been tested at this nucleus, and may be several times off.", "Spin–orbit coupling is left out, which can move the gradients at and beside Au. In our tests it moved some heavy elements' by next to nothing, and Bi's in Bi₂Se₃ by over half.", "The gradients are those of the magnetic state, whose order, uneven filling of the orbitals or slight distortion can give a site a gradient or an asymmetry that the structure's symmetry forbids.", "The line was fitted to shifts from −1.47 to +2.45 mm/s, so one outside that range may be further off."], "caution": "The crystal's structure or ground state is in some doubt; see the notes after the results.", "structure": {"cell": {"a": 6.668, "b": 14.41, "c": 6.327}, "sites": [["Sc", "4a", 0, 0, 0.25], ["Sc", "8g", 0, 0.2289, 0.25], ["Sc", "8j", 0.1447, 0.4122, 0], ["Au", "8j", 0.2515, 0.6181, 0]], "relaxed_in": "r²SCAN", "starting_structure": "a calculated one from the Alexandria database"}, "values": {"sites": {"Au": {"isomer_shift_mm_per_s": null, "quadrupole_splitting_mm_per_s": 1.75, "Vzz_1e21_V_per_m2": 15.5, "asymmetry": 0.62, "Vzz_axis": "towards a neighbouring Sc", "contact_hyperfine_field_T": null}}}, "ground_state": {"method": "r²SCAN", "program": "dft", "energy_above_hull_meV_per_atom": 75, "magnetic_order": "ferromagnetic", "kind_of_order_is_decided_in_this_method": false}, "notes_on_the_results": {"notes": ["The parameters are for atoms at rest. Velocities are for the γ ray of 77.3 keV. The splitting has the sign of eQVzz, for the ground level's tabulated quadrupole moment Q of +547 mb (Stone, IAEA, INDC(NDS)-0833, 2021).", "At Au the isomer shift comes out as +6.16 mm/s.", "At Au the calculation gives a contact hyperfine field of −11.4 T, counted as positive along the crystal's net spin moment.", "By Löwdin's projections in the DFT code, Au's d orbitals hold 9.50 electrons, and dxy + dx²−y² − (dxz + dyz)/2 − dz² is +0.01, with z along the axis of Vzz. These counts move charge from anions to cations, so they compare only between sites with like neighbours, and to about 0.03 electron. A positive imbalance makes Vzz more positive, but uneven p orbitals, which aren't counted, often outweigh it.", "The isomer shift is against a source in Pt, from the density at the nucleus by a straight line that is fitted to the measured shifts of 12 sites. It misses those by nearly a fifth of their range, so the shift isn't given as a value.", "The remaining notes are on the crystal's structure and ground state.", "The magnetic order is undecided, since the lowest states are too close to rank with confidence. DFT often gives a metal weak moments that the real one lacks, so this one's may not be real."]}, "run_times": {"this_property": ["r²SCAN single point with electric field gradients (14 atoms, 600 k-points, spin-polarised): 2.0 min on 16 vCPUs (Intel Xeon).", "r²SCAN single point with electric field gradients on a coarser k-mesh as a check (14 atoms, 320 k-points, spin-polarised): 2.4 min on 16 vCPUs (Intel Xeon).", "r²SCAN single point (14 atoms, 320 k-points, spin-polarised): 34 s on 16 vCPUs (AMD EPYC).", "Together these used 80 vCPU-minutes."]}}